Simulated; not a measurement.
{"material": "amorphous In₇₀Ge₃₀ oxide", "nominal_atomic_percent": {"Ge": 11.32, "In": 26.42, "O": 62.26}, "how_its_cells_were_made": "The learned potential PET-MAD-S 1.6 cooled 6 melts of about 98 atoms (starting temperature 3300 to 3800 K) at 72 to 83 K/ps, with its pressure corrected to DFT's, to 45% of their starting temperature, and then to 300 K in a few ps. VASP, in r²SCAN+rVV10 without spin, then relaxed each glass's atoms and volume at 0 K. Springs kept the hot anions from pairing. So fast a quench leaves more disorder than a real glass has, and the composition may really crystallise or unmix.", "cell": "Number 6 of 6. One cell's values scatter about the glass's.", "atoms_in_the_cell": {"Ge": 11, "In": 26, "O": 61}, "structure": {"method": "A learned potential's quench, last relaxed in r²SCAN+rVV10 by our DFT code.", "cubic_cell_side_angstrom": 10.847, "positions_angstrom": {"Ge": [[7.22, 10.43, 8.2], [0.68, 8.18, 3.35], [6.4, 0.29, 5.02], [0.15, 3.8, 9.71], [5.75, 3.42, 7.29], [6.53, 8.84, 3.09], [0.23, 9.41, 0.44], [6.9, 5.02, 1.29], [10.75, 5.63, 7.43], [9.36, 4.35, 4.84], [5.58, 7.79, 7.31]], "In": [[2.17, 8.41, 8.0], [3.78, 6.84, 2.53], [8.24, 10.69, 0.61], [3.93, 0.08, 7.29], [5.3, 1.03, 1.83], [9.71, 8.66, 8.8], [2.85, 3.16, 1.16], [8.58, 7.94, 5.66], [8.12, 2.44, 2.85], [8.7, 2.13, 7.06], [6.46, 5.72, 4.44], [4.12, 3.59, 4.35], [0.74, 0.74, 9.22], [4.7, 6.07, 10.15], [0.33, 4.79, 2.11], [3.4, 9.98, 0.28], [7.78, 2.73, 10.01], [3.33, 9.62, 4.13], [3.6, 2.62, 9.25], [2.97, 5.54, 7.19], [1.21, 2.72, 6.54], [7.99, 5.89, 9.09], [9.0, 7.26, 1.5], [1.82, 6.71, 0.09], [0.43, 1.11, 2.96], [0.55, 10.23, 5.75]], "O": [[4.96, 8.3, 3.61], [6.75, 4.54, 10.39], [6.12, 6.88, 8.74], [4.5, 5.59, 4.02], [7.14, 1.76, 0.91], [7.52, 7.4, 3.08], [8.61, 5.29, 1.2], [9.4, 6.89, 7.43], [1.25, 2.87, 2.38], [1.38, 10.76, 0.37], [8.49, 2.87, 5.17], [0.39, 5.15, 0.03], [5.82, 3.76, 5.58], [5.7, 9.57, 7.49], [2.91, 6.57, 9.13], [5.65, 6.23, 1.23], [5.15, 1.87, 7.93], [3.92, 4.17, 10.6], [10.54, 6.68, 2.92], [2.56, 9.73, 6.13], [4.15, 2.58, 2.66], [2.29, 7.71, 3.9], [2.37, 5.41, 1.79], [0.44, 9.82, 7.8], [6.59, 9.94, 1.77], [9.61, 9.22, 1.51], [3.64, 7.8, 0.58], [6.77, 4.12, 2.8], [7.02, 9.91, 9.86], [9.37, 0.93, 2.26], [2.73, 3.92, 5.81], [0.68, 8.23, 9.93], [6.62, 7.23, 6.02], [2.42, 1.48, 7.84], [8.06, 1.1, 8.75], [10.69, 4.52, 5.97], [8.44, 5.78, 5.01], [9.76, 2.8, 10.5], [1.19, 6.77, 6.98], [10.37, 8.59, 4.81], [3.81, 10.47, 2.28], [1.52, 2.64, 10.14], [3.25, 9.87, 9.03], [7.23, 9.62, 4.56], [9.72, 4.75, 8.68], [9.77, 3.83, 3.24], [6.52, 1.34, 3.65], [8.41, 9.39, 7.34], [7.17, 0.73, 6.51], [4.01, 1.3, 0.08], [1.16, 10.06, 3.57], [4.56, 4.47, 8.07], [0.43, 1.37, 5.11], [9.96, 10.39, 10.12], [7.38, 3.7, 7.93], [1.19, 4.42, 8.18], [10.58, 2.06, 7.86], [1.15, 8.31, 1.56], [3.94, 7.43, 6.86], [8.75, 7.43, 10.22], [4.67, 0.2, 5.24]]}}, "density": {"method": "The volume that VASP's r²SCAN+rVV10 gave after the learned potential's quench.", "known_error": "It was 4% from the measured density (root mean square) in 45 oxide glasses and dense films.", "g_per_cm3": 6.19}, "thermal_conductivity": {"method": "Calculated by the harmonic theory of Allen and Feldman, in r²SCAN+rVV10 without spin, by our plane-wave PAW DFT code. That relaxed the cell's atoms again at its volume, to 0.003 eV/Å, and found its force constants by perturbation theory, at 500 eV and Γ. They were interpolated to 4×4×4 wavevectors, with the long-ranged forces of the Born charges. A mode's diffusivity sums its couplings to the others by the heat flux, and we gave that sum's delta function a Gaussian's standard deviation of 1 meV, which is four spacings of the lower half of the modes. The modes have Bose–Einstein statistics, and the structure is frozen at every temperature. Anharmonicity, the long free paths of sound waves, any electrons' heat and a film's interfaces are left out.", "known_error": "It usually reads low, and it failed its check on films. For about 55 bulk oxide glasses at room temperature, it gave a median 0.8 of the measured value, and 0.65 to 1.1 for eight in ten. About a quarter of those were measured as diffusivities, which we multiplied by our own heat capacities. For 19 oxide and nitride films the median was 0.8 too, but that range was 0.5 to 1.6, and it predicted the changes between one laboratory's films no better than assuming none. In–Zn and In–Ga–Zn oxides read 0.45 to 0.75, and no oxide of Hf or Zr could be checked. Other temperatures are nearly unchecked, and the cold values can be much lower still, as Si₃N₄'s was at 100 K.", "at_300_k_w_per_m_k": 0.696, "along_x_y_and_z_at_300_k_w_per_m_k": [0.679, 0.699, 0.709], "by_temperature_w_per_m_k": {"100 K": 0.406, "150 K": 0.525, "200 K": 0.604, "250 K": 0.658, "300 K": 0.696, "400 K": 0.741, "500 K": 0.767, "600 K": 0.781}}, "dielectric_response": {"method": "Perturbation theory in r²SCAN+rVV10 by our DFT code, on a shifted 2×2×2 mesh, with the ions' part from the harmonic modes at Γ. One soft mode can dominate that part in a cell.", "known_error": "These weren't themselves checked against measurements. In 356 oxide cells both constants were a median 2% above those of a method in VASP, whose static constant erred by about 25% against measured oxides. That one was 1.6 to 1.8 times too high for five of nine films with much La or Zr, and only 0.4 to 0.6 of the four highest measured constants, those of Nb₂O₅, SrTa₂O₆, LaLuO₃ and a bismuth borate.", "electronic_dielectric_constant": 4.08, "static_dielectric_constant": 16.3, "mean_born_charges_e": {"Ge": 3.48, "In": 3.3, "O": -2.03}}, "run_times": ["r²SCAN+rVV10 relaxation, perturbation theory with a field and Allen–Feldman sums in our DFT code (98 atoms): 535 s on 16 vCPUs (AMD EPYC)."]}